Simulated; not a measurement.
{"reaction": "AuMe(NMe3) → AuMe + NMe3", "what": "Loss of NMe3 from methyl(trimethylamine)gold as a neutral molecule, in the gas", "ligands": {"Me": "methyl", "NMe3": "trimethylamine"}, "about": "Each species is calculated as one uncharged molecule in vacuum, in its lowest form found, whatever its form in a real solid, liquid or vapour. Molecules are chosen to fill series, and some have never been made.", "series": ["Loss of L from AuMeL as a neutral molecule, in the gas"], "method": {"program": "The DFT code, in Gaussian basis sets, with all electrons and scalar relativity (X2C).", "structures": "Shapes, conformers and spins were searched with the learned potential OrbMol-v2. The lowest few of each spin were then relaxed in PBE0-D3(BJ), which also gave the harmonic vibrations. That used x2c-TZVPPall on C and H, and the energies' basis on other atoms.", "energies": "Single points on those structures, each with a search for lower electronic states, in x2c-TZVPPall (quadruple zeta from K on) with added diffuse functions, and with no counterpoise correction. Open shells are unrestricted, and so is a singlet where that lowers it. Each species has the spin that is lowest in ωB97M-V, which is the main method. ωB97M(2) is a double hybrid. Its second-order term can fail badly for a partly filled d shell, above all in the first row.", "CCSD(T)": "On restricted Hartree–Fock orbitals, in x2c-TZVPPall, plus MP2's change on going to x2c-QZVPPall with added diffuse functions. Hf to Hg instead have cc-pwCVTZ-PP and cc-pwCVQZ-PP, with core potentials. The valence is correlated, with any shells just under it, and the rest is frozen. It isn't extrapolated to a complete basis.", "thermal_terms": "An ideal gas at 1 bar, of rigid rotors with PBE0-D3(BJ)'s unscaled harmonic vibrations. The entropy of modes under about 100 cm⁻¹ is damped by Grimme's formula. Only one conformer counts, so entropies and free energies of floppy molecules are rough. All the methods share these terms, and the spin–orbit shift.", "charges_and_bond_orders": "Intrinsic charges and spin populations come from the DFT code's own form of intrinsic atomic orbitals, and bond orders are Wiberg–Mayer indices in similar orbitals.", "spin_orbit_coupling": "Its shift is that of self-consistent two-component PBE0, in a triple-zeta basis with spin–orbit core potentials on heavy atoms. A light degenerate radical has its first-order lowering instead, and a free F, Cl or Br atom has its hydride's shift plus that lowering (an atom's from the DFT code's built-in PBE atom)."}, "check_against_measurements": "On 25 measured binding enthalpies of neutral ligands (mostly CO on transition metals, and amines and ethers on group 13), ωB97M-V is off by a mean of 13 kJ/mol (12%), and misses the marks that were set beforehand. Its changes between like molecules are 52% off, and 23 of the 27 clear ones have the right sign. The other methods' mean errors are PBE0-D3(BJ) 14% (a miss), r²SCAN-D4 17% (a miss), ωB97M(2) 27% (a miss), CCSD(T) 9.9% on 18. CCSD(T)'s leaves out 2 cases with a free Cu atom or opposed spins, withheld by a rule made after this check showed that such values can be far off.", "check_of_the_search": "Of 139 random reactions that were searched again, with 2.5 times the effort and other random starts, 0 of 263 species and 2 of 32 saddles came out over 4 kJ/mol lower. The largest fall in a barrier was 41 kJ/mol (13%). The reaction enthalpies moved by a mean of 0.1 kJ/mol (0.04%). That leaves out 1 whose repeat hadn't ended.", "products_less_reactants": {"enthalpy_at_298_K_kJ_per_mol": {"ωB97M-V": 133.0, "PBE0-D3(BJ)": 128.2, "r²SCAN-D4": 134.0, "ωB97M(2)": 144.6, "CCSD(T)": 137.1}, "agreement": "The 5 values agree on its sign. They span 16 kJ/mol, or 12% of ωB97M-V's.", "its_parts_kJ_per_mol": {"ωB97M-V electronic energy": 138.2, "spin–orbit shift": 2.8, "PBE0-D3(BJ) zero-point energy": -8.0, "heating to 298 K": 0.0}, "PBE0-D3(BJ)_entropy_at_298_K_J_per_mol_K": 150, "ωB97M-V_Gibbs_energy_at_1_bar_kJ_per_mol": {"298 K": 88, "500 K": 57, "700 K": 26}, "D3(BJ)_dispersion's_part_of_PBE0's_value_kJ_per_mol": 13.5}, "the_broken_bond_in_PBE0-D3(BJ)": {"ligand": "NMe3", "distances_Å": {"Au–N": 2.182}, "bond_order": 0.23, "relaxed_force_constant_N_per_m": 128, "ligand's_intrinsic_charge_e": 0.16, "ligand's_Bader_charge_e": 0.16, "electronic_energy_to_part_the_unrelaxed_fragments_kJ_per_mol": 139, "their_relaxation_afterwards_kJ_per_mol": {"the rest": -2, "the ligand": -3}}, "ceilings_on_the_rate": {"method": "A rough ceiling, as no path was searched: the equilibrium constant, times the rate at which the two products would rejoin if every collision of hard spheres 5 Å across did so, and at most kT/h. A barrier to rejoining, a change of spin or the need to line up makes the real rate lower, perhaps by powers of ten. It's the forward rate alone, in the high-pressure limit, so a small molecule at a reactor's pressure can be far slower, and a surface far faster. The rates aren't checked against measurements, and an error of 10 kJ/mol changes one 8-fold at 300 °C. The methods share their entropies, whose error can be tenfold too, and isn't in the spread.", "200 °C": {"log10_of_the_rate_per_s": {"ωB97M-V": 3.0, "PBE0-D3(BJ)": 3.5, "r²SCAN-D4": 2.9, "ωB97M(2)": 1.7, "CCSD(T)": 2.6}, "spread_across_methods_in_powers_of_ten": 1.8, "in_ωB97M-V": {"set_by": "the products' parting", "ΔH_kJ_per_mol": 131, "log10_of_the_prefactor_of_exp(−ΔH/RT)_per_s": 17.4}}, "300 °C": {"log10_of_the_rate_per_s": {"ωB97M-V": 5.5, "PBE0-D3(BJ)": 6.0, "r²SCAN-D4": 5.5, "ωB97M(2)": 4.5, "CCSD(T)": 5.2}, "spread_across_methods_in_powers_of_ten": 1.5, "in_ωB97M-V": {"set_by": "the products' parting", "ΔH_kJ_per_mol": 129, "log10_of_the_prefactor_of_exp(−ΔH/RT)_per_s": 17.3}}, "400 °C": {"log10_of_the_rate_per_s": {"ωB97M-V": 7.3, "PBE0-D3(BJ)": 7.7, "r²SCAN-D4": 7.2, "ωB97M(2)": 6.4, "CCSD(T)": 7.0}, "spread_across_methods_in_powers_of_ten": 1.3, "in_ωB97M-V": {"set_by": "the products' parting", "ΔH_kJ_per_mol": 127, "log10_of_the_prefactor_of_exp(−ΔH/RT)_per_s": 17.2}}}, "species": [{"species": "AuMe(NMe3)", "name": "methyl(trimethylamine)gold", "formula": "C4H12AuN", "spin": "singlet", "starts_relaxed": {"by the learned potential": 40, "by DFT, until clearly higher": 1}, "in_PBE0-D3(BJ)": {"bonds_to_the_centre": [{"ligand": "Me", "count": 1, "distances_Å": {"Au–C": 2.012}, "bond_order": 0.81, "relaxed_force_constant_N_per_m": 273, "ligand's_intrinsic_charge_e": -0.37}, {"ligand": "NMe3", "count": 1, "distances_Å": {"Au–N": 2.182}, "bond_order": 0.23, "relaxed_force_constant_N_per_m": 128, "ligand's_intrinsic_charge_e": 0.16}], "angles_degrees": {"C–Au–N": [180]}, "centre's_charge_e": {"intrinsic": 0.22, "Bader": 0.05}, "dipole_moment_D": 5.24, "highest_filled_level_eV": -6.21, "orbital_gap_eV": 5.83, "zero_point_energy_kJ_per_mol": 417.6, "entropy_at_298_K_J_per_mol_K": 396, "strongest_harmonic_infrared_bands_[cm⁻¹,km/mol]": [[864, 58], [1497, 40], [1507, 37], [3006, 203], [3027, 40]], "atoms_Å": "Au 0.000 0.000 0.000; C 0.989 -1.720 0.334; H 1.636 -1.629 1.210; H 0.287 -2.540 0.510; H 1.611 -1.981 -0.526; C -0.408 2.610 -1.432; N -1.074 1.865 -0.362; C -2.451 1.565 -0.758; C -1.081 2.669 0.862; H -0.395 2.009 -2.340; H 0.619 2.825 -1.142; H -0.934 3.554 -1.630; H -2.446 0.960 -1.663; H -2.944 1.003 0.033; H -3.009 2.493 -0.945; H -0.057 2.884 1.162; H -1.568 2.112 1.660; H -1.618 3.614 0.699"}}, {"species": "AuMe", "name": "methylgold", "formula": "CH3Au", "spin": "singlet", "spins_tried": ["singlet", "triplet"], "starts_relaxed": {"by the learned potential": 22, "by DFT, until clearly higher": 10}, "in_PBE0-D3(BJ)": {"bonds_to_the_centre": [{"ligand": "Me", "count": 1, "distances_Å": {"Au–C": 2.001}, "bond_order": 1.03, "relaxed_force_constant_N_per_m": 252, "ligand's_intrinsic_charge_e": -0.14}], "centre's_charge_e": {"intrinsic": 0.14, "Bader": -0.01}, "dipole_moment_D": 0.39, "highest_filled_level_eV": -7.04, "orbital_gap_eV": 4.98, "zero_point_energy_kJ_per_mol": 93.6, "entropy_at_298_K_J_per_mol_K": 258, "strongest_harmonic_infrared_bands_[cm⁻¹,km/mol]": [[801, 59], [1202, 40], [1441, 2], [3059, 10], [3169, 2]], "atoms_Å": "Au 0.000 0.000 0.000; C -0.574 1.166 -1.521; H -1.550 1.582 -1.271; H -0.629 0.545 -2.413; H 0.170 1.953 -1.635"}}, {"species": "NMe3", "name": "trimethylamine", "formula": "C3H9N", "smiles": "CN(C)C", "spin": "singlet"}], "run_times": ["search over shapes, conformers and spins, with the learned potential OrbMol-v2, 3 runs (5 to 18 atoms): 18 to 91 s each on 4 vCPUs (AMD EPYC).", "PBE0-D3(BJ) relaxations and vibrations, in the DFT code (18 atoms): 126 s on 8 vCPUs (AMD EPYC).", "single points in four functionals, with PBE0's charges and bond orders, in the DFT code (18 atoms): 170 s on 8 vCPUs (AMD EPYC).", "PBE0-D3(BJ) relaxations and vibrations, in the DFT code, 2 runs (5 to 13 atoms): 19 to 449 s each on 4 vCPUs (AMD EPYC).", "single points in four functionals, with PBE0's charges and bond orders, in the DFT code, 2 runs (5 to 13 atoms): 40 to 108 s each on 4 vCPUs (AMD EPYC).", "PBE0 single points without and with spin–orbit coupling, in the DFT code (18 atoms): 16 s on 8 vCPUs (AMD EPYC).", "CCSD(T) in a triple-zeta basis, and MP2 in a quadruple-zeta one, in the DFT code (18 atoms): 467 s on 16 vCPUs (AMD EPYC).", "PBE0 single points without and with spin–orbit coupling, in the DFT code, 2 runs (5 to 13 atoms): 5 to 10 s each on 4 vCPUs (AMD EPYC).", "CCSD(T) in a triple-zeta basis, and MP2 in a quadruple-zeta one, in the DFT code, 2 runs (5 to 13 atoms): 19 to 22 s each on 8 vCPUs (AMD EPYC).", "PBE0-D3(BJ) single points of the two unrelaxed fragments, in the DFT code (5 atoms): 16 s on 4 vCPUs (AMD EPYC)."]}